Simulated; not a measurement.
{"formula": "Sr3Cu2Ga4", "space_group": "C2/m", "property": "surface energy and work function", "of": {"face": "(1 0 0)", "termination": "half a plane of Sr, with Ga at 0.65 Å beneath it as cut"}, "method": {"name": "r²SCAN on a slab", "program": "dft", "known_error": "In our r²SCAN tests on four faces of Fe and Ni, work functions were 0.25 to 1.0 eV too low, and Fe's mean surface energy matched measurement; other magnets' are untested."}, "notes": ["The slab was started in the crystal's magnetic order, and no other was tried at the face.", "The surface stress is rough: in our test on one face of a metal, it went from 0.8 to 1.9 N/m with the mesh and the thickness.", "The cut leaves half of one plane on each side, and a face that ends in a whole plane can have very different values.", "The cut breaks 21.1 Sr–Ga (3.35 to 3.40 Å), 10.5 Sr–Cu (3.36 to 3.42 Å) and 2.6 Ga–Ga (2.55 Å) bonds per nm², for the two new faces together.", "The slab is bare and stoichiometric. A learned potential (PET-OMat) chose its cut and starting positions, from which r²SCAN relaxed it. A reconstruction may have been missed, and no other thickness was tried."], "caution": "Some of these results are doubtful; see the notes after them.", "structure": {"cell": {"a": 11.779, "b": 4.293, "c": 8.832, "beta": 99.16}, "sites": [["Sr", "2a", 0, 0, 0], ["Sr", "4i", 0.3307, 0, 0.3341], ["Cu", "4i", 0.3888, 0, 0.7225], ["Ga", "4i", 0.0557, 0, 0.3875], ["Ga", "4i", 0.2787, 0, 0.9413]], "relaxed_in": "r²SCAN", "starting_structure": "a calculated one from the Alexandria database", "slab": {"atoms": 36, "thickness_A": 11.6, "surface_cell": {"a": 8.59, "b": 8.83, "gamma": 90.0}}}, "values": {"surface_energy_J_per_m2": 0.8, "work_function_eV": 2.7, "tensile_surface_stress_averaged_over_directions_N_per_m": 0.5, "outer_atoms_move_out_from_slab_middle_A": {"Sr": -0.1}}, "ground_state": {"method": "r²SCAN", "program": "dft", "energy_above_hull_meV_per_atom": 51, "magnetic_order": "antiferromagnetic"}, "notes_on_the_results": {"notes": ["Relaxing forms new Ga–Ga bonds of 2.73 Å in place of severed ones.", "It moves Ga atoms by up to 2.3 Å, so the values are of a face that has rearranged, and may no longer end as it was cut.", "Another cut of this face gives 0.84 J/m², as the mean of its two sides.", "The remaining notes are on the crystal's structure and ground state.", "Only some starts reach its moments, and DFT often gives such a metal moments that the real one lacks, so this one's may not be real."]}, "run_times": {"this_property": ["The learned potential PET-OMat, first guess at the structure, which DFT may not use (9 atoms): 13 s on 4 vCPUs (AMD EPYC).", "The learned potential PET-OMat, screening and relaxations of candidate slabs, 3 runs (at most 96 atoms): from 43 s (1 face) to 5.4 min (15 faces) on 16 vCPUs (AMD EPYC), summing to 6.9 min.", "r²SCAN relaxation in a fixed cell, 7 runs (spin-polarised, cell with vacuum): from 2.6 min (18 atoms, 81 k-points, 4 steps) to 13 min (36 atoms, 18 k-points, 9 steps) on 16 vCPUs (Intel Xeon), summing to 40 min.", "r²SCAN single point, 12 runs: from 63 s (9 atoms, 1,092 k-points) to 16 min (36 atoms, 39 k-points, spin-polarised, cell with vacuum) on 16 vCPUs, summing to 76 min.", "Together these used 33 vCPU-hours.", "These runs were for 6 cuts of its faces together."]}}